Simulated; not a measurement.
{"formula": "C22H42Cl4N4Pd", "space_group": "C2/m", "property": "effective masses", "method": {"name": "r²SCAN+rVV10 without spin–orbit coupling or phonons, as the bare bands' conductivity masses, averaged over each edge's carriers at 300 K", "program": "The DFT code and BoltzTraP2 26.3.1"}, "notes": ["A carrier's mass is the harmonic mean over directions.", "The distance to the next band is the least at one k-point, among the states within 0.1 eV of the edge.", "A density-of-states mass gives the effective density of states at 300 K, and can lie under the conductivity mass where a band isn't parabolic.", "Values are capped at 50 mₑ. A heavier mass is only rough, and the interpolation's noise can make it far too light.", "Coordinates of k are in the reciprocal axes of the conventional cell.", "The remaining notes are on the crystal's structure and ground state.", "In a crystal of molecules, the gap in r²SCAN+rVV10 was typically 35 to 45% narrower than by G₀W₀ in our tests."], "caution": "Some of these results are doubtful; see the notes after them.", "structure": {"cell": {"a": 17.115, "b": 9.28, "c": 10.402, "beta": 126.04}, "sites": [["N", "4i", 0.212, 0, 0.7009], ["N", "4i", 0.3062, 0, 0.6257], ["H", "4i", 0.0767, 0, 0.4671], ["H", "4i", 0.1952, 0, 0.3718], ["H", "4i", 0.2319, 0, 0.0453], ["H", "4i", 0.366, 0, 0.8735], ["H", "4i", 0.4545, 0, 0.2104], ["H", "8j", 0.0112, 0.403, 0.1403], ["H", "8j", 0.0494, 0.3625, 0.4653], ["H", "8j", 0.0548, 0.1403, 0.6333], ["H", "8j", 0.0857, 0.1389, 0.829], ["H", "8j", 0.1084, 0.2689, 0.3963], ["H", "8j", 0.1595, 0.2317, 0.7878], ["H", "8j", 0.1773, 0.3599, 0.5824], ["H", "8j", 0.1956, 0.4038, -0.0037], ["Pd", "2a", 0, 0, 0], ["C", "4i", 0.1542, 0, 0.5371], ["C", "4i", 0.175, 0, 0.8001], ["C", "4i", 0.2129, 0, 0.4898], ["C", "4i", 0.2601, 0, 0.9745], ["C", "4i", 0.304, 0, 0.7517], ["C", "4i", 0.3932, 0, 0.6257], ["C", "4i", 0.4841, 0, 0.7957], ["C", "8j", 0.1115, 0.364, 0.4607], ["C", "8j", 0.1148, 0.1362, 0.7595], ["Cl", "8j", 0.1189, 0.1766, 0.1222]], "relaxed_in": "r²SCAN+rVV10", "starting_structure": "a measured one from the Crystallography Open Database"}, "values": {"electron_mass_mₑ": "over 50", "electron_masses_by_direction_mₑ": {"along b": "over 50", "along a": "over 50", "normal to the ab plane": "over 50"}, "electron_density_of_states_mass_mₑ": 19, "effective_density_of_conduction_states_at_300_K_per_cm3": 2e+21, "conduction_bottom_at": "zone-boundary point k = (1, 0, 0)", "distance_to_the_next_conduction_band_eV": 1.82, "hole_mass_mₑ": "over 50", "hole_masses_by_direction_mₑ": {"along b": "over 50", "along a": "over 50", "normal to the ab plane": "over 50"}, "hole_density_of_states_mass_mₑ": 27, "effective_density_of_valence_states_at_300_K_per_cm3": 3.5e+21, "valence_top_at": "zone-boundary point k = (0, 0, 0.5)", "distance_to_the_next_valence_band_eV": 0.0}, "ground_state": {"method": "r²SCAN+rVV10", "program": "dft", "energy_above_hull_meV_per_atom": 129, "magnetic_order": "none"}, "notes_on_the_results": {"notes": ["The conduction band comes within 0.02 eV of its bottom at the zone-boundary point k = (0, 0, 0.5) too.", "Electrons, whose edge lies at the zone-boundary point k = (1, 0, 0): 130 mₑ along b, 440 along a and 8700 normal to the ab plane, with a harmonic mean of 300. Their band comes within 0.02 eV of that edge at the zone-boundary point k = (0, 0, 0.5), where the gap counts as direct. Their density-of-states mass, with all bands and valleys, is 18.7 mₑ. At the edge's own wavevector, the next band lies 1.99 eV higher. Among the states within 0.1 eV of the edge, that vertical distance falls to about 1.82 eV.", "Holes, whose edge lies at the zone-boundary point k = (0, 0, 0.5): 63 mₑ along b, 180 along a and 4000 normal to the ab plane, with a harmonic mean of 140. Their density-of-states mass, with all bands and valleys, is 27.1 mₑ. At the edge's own wavevector, the next band lies 0.03 eV lower. Among the states within 0.1 eV of the edge, that vertical distance falls to zero.", "With spin–orbit coupling the valence top is at Γ, so the holes' masses may differ from these.", "The interpolation failed our checks on a uniform k-mesh of 75 points, so these masses are from one of 240, with any finer points near the band edges."], "on_the_method": {"known_error": "We have no test on crystals of molecules or on bands as narrow as its electrons' and holes', whose masses depend strongly on the functional, and whose real carriers often hop as small polarons."}}, "run_times": {"this_property": ["r²SCAN+rVV10 single point with band energies, 10 runs (73 atoms, 16 k-points): from 11 s (bands at 1 k-point) to 2.5 min (bands at 320 k-points) on 16 vCPUs, summing to 8.5 min.", "BoltzTraP2, band interpolation and Boltzmann transport, 2 runs (73 atoms, 5 bands): 3 s (24 irreducible k-points) and 4 s (90 irreducible k-points) on 4 vCPUs (AMD EPYC).", "Together these used 2.3 vCPU-hours."]}}